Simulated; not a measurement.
{"formula": "SrB2O4", "space_group": "P2_1/c", "property": "Seebeck coefficient against doping and temperature", "of": {"carriers": "electrons"}, "method": {"name": "Boltzmann equation at a constant relaxation time, on r²SCAN's bands with spin–orbit coupling", "program": "The DFT code and BoltzTraP2 26.3.1", "known_error": "In our only tests with gaps over 1 eV in r²SCAN, on three oxides and TiCoSb, whose gaps reach 2.2 eV, it fell short of all 14 measured coefficients, typically by a third. Our checks add no k-points between the lines that a note describes, so a value can occasionally be off by several times what they show, above all where many bands cross near an edge, as in a supercell."}, "notes": ["Each mass is that of one parabolic band with as many electrons and the same conductivity or Seebeck coefficient.", "The values without an axis are for grains of all orientations side by side. In so low a symmetry the axes are the conductivity's principal ones, which are found anew at each doping and temperature.", "While one sign of carrier conducts, the coefficient depends on how the relaxation time changes with energy, and not on its length. The second set of values has scattering in proportion to the density of states, which in doped crystals missed measurements by more, nearly always falling short, and sometimes had the wrong sign.", "Doping only moves the Fermi level in the static crystal's bands, which is crude at 10²¹ per cm³. Phonon drag and polarons are left out, and whether the crystal can be so doped or so heated isn't calculated.", "The remaining notes are on the crystal's structure and ground state.", "The gap in r²SCAN is typically 20 to 30% too narrow, by our tests."], "caution": "Some of these results are doubtful; see the notes after them.", "structure": {"cell": {"a": 5.369, "b": 11.353, "c": 4.893, "beta": 108.97}, "sites": [["Sr", "4e", 0.1872, 0.1037, 0.3277], ["B", "4e", 0.2711, 0.7289, 0.8001], ["B", "4e", 0.4623, 0.5846, 0.5508], ["O", "4e", 0.1106, 0.7377, 0.9951], ["O", "4e", 0.2908, 0.0108, 0.8607], ["O", "4e", 0.3668, 0.6084, 0.7917], ["O", "4e", 0.4983, 0.69, 0.4071]], "relaxed_in": "r²SCAN", "starting_structure": "a guess, made by putting other elements into another crystal's structure, and relaxing or resizing it with learned potentials"}, "values": {"net_doping_per_cm3": [1e+18, 1e+19, 1e+20, 1e+21], "seebeck_coefficient_microvolt_per_K": {"300 K": [-527, -336, -180, -66], "600 K": [-666, -469, -280, -120], "900 K": [-733, -535, -340, -162]}, "seebeck_coefficient_with_scattering_by_density_of_states_microvolt_per_K": {"300 K": [-409, -216, -65, -22], "600 K": [-544, -348, -166, -52], "900 K": [-626, -428, -237, -86]}, "seebeck_coefficient_by_axis_microvolt_per_K": {"best conducting": {"300 K": [-529, -338, -182, -76], "600 K": [-679, -482, -293, -138], "900 K": [-753, -555, -360, -183]}, "second": {"300 K": [-522, -330, -176, -61], "600 K": [-658, -461, -271, -108], "900 K": [-717, -519, -323, -141]}, "third": {"300 K": [-529, -338, -179, -52], "600 K": [-653, -455, -264, -93], "900 K": [-708, -510, -314, -131]}}, "conductivity_over_relaxation_time_1e18_per_ohm_m_s": {"300 K": [0.032, 0.32, 2.8, 21], "600 K": [0.024, 0.24, 2.3, 19], "900 K": [0.02, 0.2, 1.9, 17]}, "conductivity_over_relaxation_time_by_axis_1e18_per_ohm_m_s": {"best conducting": {"300 K": [0.043, 0.42, 3.8, 30], "600 K": [0.034, 0.34, 3.3, 29], "900 K": [0.03, 0.3, 2.9, 27]}, "second": {"300 K": [0.028, 0.27, 2.4, 17], "600 K": [0.02, 0.2, 1.9, 14], "900 K": [0.015, 0.15, 1.5, 12]}, "third": {"300 K": [0.026, 0.26, 2.3, 16], "600 K": [0.019, 0.19, 1.8, 13], "900 K": [0.014, 0.14, 1.3, 10]}}, "fermi_level_above_the_conduction_band_bottom_eV": {"300 K": [-0.08, -0.02, 0.05, 0.19], "600 K": [-0.25, -0.13, 0.0, 0.16], "900 K": [-0.45, -0.27, -0.08, 0.13]}, "conductivity_mass_in_electron_masses": {"300 K": [0.87, 0.89, 1.0, 1.4], "600 K": [1.2, 1.2, 1.2, 1.5], "900 K": [1.4, 1.4, 1.5, 1.7]}, "seebeck_mass_in_electron_masses": {"300 K": [1.3, 1.4, 1.7, 2.2], "600 K": [1.9, 1.9, 2.0, 2.3], "900 K": [2.1, 2.1, 2.2, 2.3]}, "highest_power_factor_over_relaxation_time_1e10_W_per_m_K2_s": {"300 K": 11, "600 K": 28, "900 K": 43}, "doping_at_that_power_factor_per_cm3": {"300 K": 3e+20, "600 K": 7e+20, "900 K": 1e+21}, "seebeck_coefficient_at_that_power_factor_microvolt_per_K": {"300 K": -114, "600 K": -146, "900 K": -162}, "gap_of_these_bands_eV": 6.97}, "ground_state": {"method": "r²SCAN", "program": "dft", "energy_above_hull_meV_per_atom": 0, "magnetic_order": "none"}, "notes_on_the_results": {"notes": ["The bands have a gap of 6.97 eV, against a gap of 6.97 eV without spin–orbit coupling.", "Within 0.3 eV of their bottom, the conduction bands have minima at Γ (one valley) and at a point near k = (0.5, 0, −0.4) (2 valleys, 0.06 eV higher). Here k is in the reciprocal axes of the conventional cell. Valleys with a barrier of under 15 meV between them count as one. Where two bands cross, the interpolation can make the crossing look like a valley.", "The sums count the calculated bands' states within 1.2 eV of the band edges, with BoltzTraP2's limit on the Fermi function's argument (fd._FD_XMAX) set to 60. For the second set, our script finds the mean squared velocity at each energy in bins of 0.005 meV, on up to eight randomly shifted k-meshes.", "BoltzTraP2 interpolated the bands from 882 k-points that symmetry leaves distinct, and misses further points near the edges by about 2 meV. The crystal's lattice planes lie up to 11.4 Å apart, so each k-point near a band edge was put on a line of 16 across the zone, at right angles to those planes. As a check, the sums were repeated with lines of half as many, and with a Fourier series that is smoother from one line to the next, each time with other random shifts. That changes the given tables of Seebeck coefficients and conductivities by 5% or less, with a coefficient's size taken as at least 86 μV/K and at most 500.", "The highest power factor is sought among the dopings of 10¹⁷ to 10²¹ per cm³ that give the coefficient the carriers' own sign, and leave the Fermi level within 0.5 eV of the gap. At 900 K it is still rising at one of those limits."]}, "run_times": {"this_property": ["r²SCAN+SOC single point with band energies, 3 runs (28 atoms, 40 k-points): from 41 s (bands at 54 k-points) to 80 s (bands at 38 k-points) on 16 vCPUs, summing to 3.2 min.", "r²SCAN+SOC single point with band energies, 3 runs (28 atoms, 40 k-points): from 1.7 min (bands at 231 k-points) to 3.9 min (bands at 232 k-points) on 16 vCPUs (Intel Xeon), summing to 7.9 min.", "BoltzTraP2, band interpolation and Boltzmann transport, 3 runs (28 atoms, 21 bands): from 53 s (480 irreducible k-points) to 75 s (882 irreducible k-points) on 4 vCPUs (AMD EPYC), summing to 3.3 min.", "BoltzTraP2, band interpolation and search for valleys (28 atoms, 21 bands, 193 irreducible k-points): 2 s on 4 vCPUs (Intel Xeon).", "Together these used 3.2 vCPU-hours."]}}